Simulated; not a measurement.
{"formula": "NaBaTbCl6", "space_group": "P-31c", "property": "effective masses", "method": {"name": "r²SCAN+rVV10 without spin–orbit coupling or phonons, as the bare bands' conductivity masses, averaged over each edge's carriers at 300 K", "program": "Our DFT code and BoltzTraP2 26.3.1"}, "notes": ["A carrier's mass is the harmonic mean over directions.", "The distance to the next band is the least at one k-point, among the states within 0.1 eV of the edge.", "Real 4f levels, which are left out, can lie within the gap, and then take the place of a band edge.", "Coordinates of k are in the reciprocal axes of the conventional cell.", "The remaining notes are on the crystal's structure and ground state.", "Tb is calculated as trivalent, with its 4f electrons held in the core, so their moment and levels are left out. Its PAW file is pslibrary's, regenerated with an added f projector that was set by agreement with VASP.", "The gap in r²SCAN+rVV10 is usually too narrow, but the 4f levels that are left out, above all Pr's and Tb's, can really lie inside a wide gap, and make the real one narrower still."], "caution": "Some of these results are doubtful; see the notes after them.", "values": {"electron_mass_mₑ": 3.1, "electron_masses_by_direction_mₑ": {"in the ab plane": 2.8, "along c": 4.2}, "electron_density_of_states_mass_mₑ": 5.5, "effective_density_of_conduction_states_at_300_K_per_cm3": 3.2e+20, "conduction_bottom_at": "M", "distance_to_the_next_conduction_band_eV": 0.0, "hole_mass_mₑ": 7.2, "hole_masses_by_direction_mₑ": {"in the ab plane": 15, "along c": 3.5}, "hole_density_of_states_mass_mₑ": 14, "effective_density_of_valence_states_at_300_K_per_cm3": 1.2e+21, "valence_top_at": "near k = (0.22, 0.11, 0)", "distance_to_the_next_valence_band_eV": 0.0}, "structure": {"cell": {"a": 6.984, "c": 13.006}, "sites": [["Na", "2c", "1/3", "2/3", 0.25], ["Ba", "2b", 0, 0, 0], ["Tb", "2d", "2/3", "1/3", 0.25], ["Cl", "12i", 0.0113, 0.3679, 0.6333]], "relaxed_in": "r²SCAN+rVV10", "starting_structure": "a calculated one from the Alexandria database"}, "ground_state": {"method": "r²SCAN+rVV10", "program": "our DFT code", "energy_above_hull_meV_per_atom": 59, "magnetic_order_without_4f_moments": "none"}, "notes_on_the_results": {"on_the_method": {"known_error": "We have no test on bands as narrow as its electrons' and holes', whose masses depend strongly on the functional, and whose real carriers often hop as small polarons."}}, "run_times": {"this_property": ["Our DFT code, r²SCAN+rVV10 single point with band energies, 5 runs (18 atoms, 32 k-points): from 12 s (bands at 69 k-points) to 71 s (bands at 320 k-points) on 16 vCPUs, summing to 3.4 min.", "Our DFT code, r²SCAN+rVV10 single point with band energies (18 atoms, 32 k-points, bands at 1 k-point): 28 s on 4 vCPUs (Intel Xeon).", "BoltzTraP2, band interpolation and Boltzmann transport (18 atoms, 19 bands, 196 irreducible k-points): 7 s on 4 vCPUs (AMD EPYC).", "Together these used 57 vCPU-minutes."]}}